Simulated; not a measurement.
{"title": "The residual resistivity of Mo3Al (A15) with a long-range order of 0.50", "composition, at.%": {"Al": 25.0, "Mo": 75.0}, "the perfect crystal": "Mo3Al (A15), Pm-3n (223)", "series": ["The residual resistivity of Mo3Al (A15) as it loses its order", "The residual resistivity of aluminides with a long-range order of about 0.5"], "method": "The Kubo–Greenwood formula, summed by our own script on the levels and velocities of plane-wave PAW DFT in VASP 6.6.1, in r²SCAN, PBEsol and LDA, all on structures that PBEsol relaxed at 400 eV on 2×2×2 k-points. Each method has one self-consistent run on each cell, on 8 other inequivalent k-points, at 400 eV, with a Gaussian smearing of 0.1 eV and the PBE PAW datasets Al and Mo. The runs have no spin, and no moments were tried. A periodic cell conducts perfectly by itself, so each one's conductivity, as a mean over directions, was summed with an added scattering rate η of 0.1 to 0.5 eV (a Lorentzian's half width), and fitted to 1/(ρ + aη) + cη. The result is the cells' mean ρ, and the extrapolation is our own. The atoms are at rest, so it leaves out phonons, as well as grain boundaries, surfaces, spin–orbit coupling and localisation beyond the cell.", "structures found by": "Three supercells of different shapes each had 48 Al and 144 Mo sites. In each, 18 random atoms of each element swapped places. The long-range order is 1 less the shares of each element's sites that hold the other, so that 0 is random. Each cell was shaken and relaxed on the learned potential PET-MAD, and PBEsol then relaxed its atoms and its cell. The disorder is frozen in, and wasn't annealed. We didn't calculate whether the crystal would hold so much, or would hold it in this form, so a real film may instead have other defects, clusters or a second phase.", "our tests": "We compared about 680 of our results with about 3 defects for each 100 sites, in PBEsol, with the dilute limit by another method and program, which they needn't match exactly. In hosts with ample carriers, about 530 defects with no spin gave a median of 0.99 times that limit, with four fifths between 0.78 and 1.22 times, and all between 0.3 and 2.5. Another 70 weak scatterers, whose limit is under 5 µΩ·cm, gave 0.8 to 2.3 times, and 34 that were run with spin 0.2 to 1.9. In semimetals and other hosts with few carriers, 46 gave 0.1 to 3.3 times. That leaves out the cases that we call unresolved and ten whose guests lay in another place, and no larger amount was compared. The functionals share these errors, so their spread is no bound on them.", "lab check": "This method narrowly passed its lab check on crystals. r²SCAN (or PBEsol, for three with moments) was off by a factor of 1.32 on average, where our limit for passing is 1.35, against the measured residual resistivities of 21 crystals with 2 to 26% of vacancies or solutes. It gave 0.6 to 1.3 times the measured value, but 3.5 times for one nitride whose perfect crystal is unstable. It put in the right order all ten pairs that differ only in amount, and whose measured values differ by over 20%. None had interstitials or exchanged atoms, and none was of NiAl, TiN, Ru, Mo, Rh or Ir.", "results": {"r²SCAN": {"the residual resistivity, in µΩ·cm": 109, "the same from each cell alone, µΩ·cm": [113, 110, 104], "the same from η of 0.2 to 0.6 eV, µΩ·cm": 109, "the same for the perfect crystal, which should give zero, µΩ·cm": 5.1, "states at the Fermi level, per eV and atom": 0.6, "the perfect crystal's states there": 0.4, "energy over the perfect crystal, eV per atom": 0.187}, "PBEsol": {"the residual resistivity, in µΩ·cm": 106, "the same from each cell alone, µΩ·cm": [109, 107, 101], "the same from η of 0.2 to 0.6 eV, µΩ·cm": 106, "the same for the perfect crystal, which should give zero, µΩ·cm": 6.0, "states at the Fermi level, per eV and atom": 0.65, "the perfect crystal's states there": 0.4, "energy over the perfect crystal, eV per atom": 0.181}, "LDA": {"the residual resistivity, in µΩ·cm": 105, "the same from each cell alone, µΩ·cm": [109, 107, 99.9], "the same from η of 0.2 to 0.6 eV, µΩ·cm": 106, "the same for the perfect crystal, which should give zero, µΩ·cm": 6.0, "states at the Fermi level, per eV and atom": 0.65, "the perfect crystal's states there": 0.4, "energy over the perfect crystal, eV per atom": 0.186}}, "the methods' range, as % of their mean": 4, "the relaxed cells, in PBEsol": {"density, g/cm³": 8.66, "the perfect crystal's density, g/cm³": 8.84, "swelling over the perfect crystal with as many sites, % by volume (unsure by 0.5 points or more)": 2.1, "the largest principal strain of any cell against the perfect crystal, at equal volumes, % (unsure by up to 2 points)": 0.3, "rms move of the atoms from their sites, Å": 0.05, "shortest and typical distance from an atom of the first element to the nearest of the second, Å": {"Al–Al": [2.5, 2.73], "Al–Mo": [2.48, 2.72], "Mo–Mo": [2.32, 2.45]}}, "the first cell": {"vectors, Å": [[0.0, -9.907, -9.854], [0.01, -9.907, 9.854], [-14.835, 0.007, -0.008]], "atoms, Å": [["Al", -9.86, -14.88, -0.03], ["Al", -7.41, -7.4, -2.46], ["Al", -9.9, -9.94, -0.01], ["Al", -8.7, -9.91, 2.45], ["Al", -7.41, -8.68, -0.05], ["Al", -9.93, -9.88, 4.91], ["Al", -7.4, -17.32, -2.44], ["Al", -6.17, -9.87, 7.42], ["Al", -7.41, -12.38, 7.37], ["Al", -7.42, -11.13, 4.95], ["Al", -7.44, -2.46, 2.44], ["Al", -6.19, -5.01, 2.45], ["Al", -7.44, -12.41, -2.48], ["Al", -7.5, -11.14, -4.86], ["Al", -9.87, -19.79, -0.01], ["Al", -7.46, -17.32, 2.45], ["Al", -6.2, -9.79, -7.45], ["Al", -9.9, -17.33, 1.23], ["Al", -4.92, -14.84, 0.01], ["Al", -4.96, -9.88, -4.9], ["Al", -3.7, -9.91, -2.43], ["Al", -2.45, -7.42, 2.47], ["Al", -3.68, -9.89, 2.46], ["Al", -4.94, -9.88, 4.92], ["Al", -2.47, -7.44, 7.4], ["Al", -4.93, -4.96, -4.92], ["Al", -2.45, -12.35, 7.37], ["Al", -3.7, -4.99, -2.43], ["Al", -2.41, -13.62, 4.91], ["Al", -2.44, -2.47, 2.45], ["Al", -4.8, -12.42, -6.17], ["Al", -2.41, -3.7, 0.02], ["Al", -2.46, -12.36, -2.46], ["Al", -2.49, -16.1, 0.02], ["Al", -14.81, -9.91, -4.93], ["Al", -12.36, -7.44, -2.48], ["Al", -12.37, -6.19, -4.94], ["Al", -12.37, -7.43, 2.45], ["Al", 0.0, -9.87, 4.93], ["Al", -14.82, -4.96, -4.93], ["Al", -12.38, -11.1, 4.93], ["Al", -0.02, -4.96, 0.01], ["Al", -12.37, -2.49, 2.46], ["Al", 0.0, -14.86, -4.93], ["Al", -12.36, -12.39, -2.5], ["Al", -12.38, -11.17, -4.96], ["Al", -14.81, -0.02, 0.0], ["Al", -12.34, -7.44, -7.38], ["Mo", -7.44, -12.34, 2.5], ["Mo", -8.64, -14.83, 2.43], ["Mo", -6.16, -14.87, 2.47], ["Mo", -9.89, -12.39, 1.21], ["Mo", -9.89, -12.38, 3.68], ["Mo", -7.41, -11.24, 0.01], ["Mo", -7.39, -13.62, -0.02], ["Mo", -9.92, -9.93, -4.91], ["Mo", -8.64, -9.89, -2.46], ["Mo", -6.25, -9.92, -2.46], ["Mo", -9.87, -7.41, -3.69], ["Mo", -9.88, -7.45, -1.23], ["Mo", -7.4, -6.19, -4.95], ["Mo", -7.45, -8.6, -4.95], ["Mo", -7.43, -7.49, 2.43], ["Mo", -6.2, -9.94, 2.48], ["Mo", -9.89, -7.43, 1.23], ["Mo", -9.89, -7.43, 3.69], ["Mo", -7.4, -6.14, 0.02], ["Mo", -8.71, -9.89, 7.36], ["Mo", -9.86, -7.43, 6.16], ["Mo", -9.9, -17.32, -1.31], ["Mo", -7.38, -6.18, 4.9], ["Mo", -7.42, -8.56, 4.95], ["Mo", -9.91, -14.86, 4.89], ["Mo", -8.65, -4.94, -2.47], ["Mo", -6.24, -4.93, -2.48], ["Mo", -9.87, -12.41, 6.15], ["Mo", -9.89, -2.47, -1.23], ["Mo", -7.39, -13.66, 4.91], ["Mo", -9.9, -4.98, -0.02], ["Mo", -8.72, -4.95, 2.46], ["Mo", -9.91, -2.48, 1.2], ["Mo", -9.91, -12.39, -6.17], ["Mo", -7.43, -1.24, -0.03], ["Mo", -7.41, -3.73, -0.01], ["Mo", -9.87, -4.97, 4.93], ["Mo", -8.63, -14.86, -2.48], ["Mo", -6.17, -14.86, -2.48], ["Mo", -9.88, -12.37, -3.72], ["Mo", -9.9, -12.4, -1.24], ["Mo", -7.37, -13.67, -4.96], ["Mo", -8.75, -9.9, -7.36], ["Mo", -9.91, -7.41, -6.07], ["Mo", -7.38, -16.08, 0.0], ["Mo", -7.42, -18.56, -0.01], ["Mo", -2.49, -12.36, 2.49], ["Mo", -3.69, -14.82, 2.46], ["Mo", -1.21, -14.87, 2.45], ["Mo", -4.95, -12.37, 1.25], ["Mo", -4.96, -12.35, 3.69], ["Mo", -2.5, -11.14, 0.01], ["Mo", -2.47, -13.57, 0.0], ["Mo", -2.5, -7.44, -2.45], ["Mo", -1.17, -9.91, -2.46], ["Mo", -4.93, -7.42, -3.67], ["Mo", -4.94, -7.42, -1.23], ["Mo", -2.44, -6.27, -4.93], ["Mo", -2.45, -8.65, -4.89], ["Mo", -4.96, -9.91, 0.03], ["Mo", -1.16, -9.9, 2.45], ["Mo", -4.97, -7.44, 1.25], ["Mo", -4.92, -7.39, 3.69], ["Mo", -2.47, -6.24, -0.02], ["Mo", -2.5, -8.66, 0.0], ["Mo", -3.65, -9.91, 7.36], ["Mo", -1.22, -9.91, 7.39], ["Mo", -4.92, -7.46, 6.18], ["Mo", -4.9, -17.32, -1.23], ["Mo", -2.46, -6.17, 4.95], ["Mo", -2.46, -8.64, 4.92], ["Mo", -1.17, -4.94, -2.47], ["Mo", -4.9, -12.37, 6.16], ["Mo", -4.95, -2.46, -1.23], ["Mo", -2.46, -11.08, 4.89], ["Mo", -4.91, -4.94, 0.02], ["Mo", -3.65, -4.93, 2.43], ["Mo", -1.21, -4.96, 2.48], ["Mo", -4.9, -2.46, 1.13], ["Mo", -2.49, -1.16, 0.01], ["Mo", -4.9, -4.94, 4.89], ["Mo", -3.69, -14.85, -2.44], ["Mo", -1.23, -14.84, -2.45], ["Mo", -4.98, -12.35, -3.65], ["Mo", -4.96, -12.4, -1.24], ["Mo", -2.45, -11.15, -4.91], ["Mo", -2.45, -13.61, -4.89], ["Mo", -4.99, -19.77, 0.0], ["Mo", -2.46, -7.43, -7.39], ["Mo", -3.66, -9.89, -7.36], ["Mo", -1.22, -9.94, -7.37], ["Mo", -4.92, -17.33, 1.26], ["Mo", -4.93, -7.43, -6.18], ["Mo", -2.46, -18.63, 0.01], ["Mo", -0.01, -14.91, 0.01], ["Mo", -12.37, -12.37, 2.5], ["Mo", -13.6, -14.87, 2.46], ["Mo", -11.11, -14.82, 2.42], ["Mo", 0.0, -12.39, 1.21], ["Mo", -0.01, -12.39, 3.69], ["Mo", -12.35, -11.16, -0.03], ["Mo", -12.36, -13.62, -0.04], ["Mo", -13.57, -9.9, -2.48], ["Mo", -11.14, -9.9, -2.46], ["Mo", -14.83, -7.45, -3.7], ["Mo", -14.82, -7.42, -1.24], ["Mo", -12.34, -8.69, -4.94], ["Mo", 0.0, -9.89, -0.01], ["Mo", -13.6, -9.89, 2.47], ["Mo", -11.2, -9.94, 2.45], ["Mo", 0.0, -7.41, 1.23], ["Mo", 0.0, -7.42, 3.69], ["Mo", -12.4, -6.19, -0.02], ["Mo", -12.34, -8.67, 0.0], ["Mo", -12.38, -17.34, -2.44], ["Mo", -13.59, -9.92, 7.36], ["Mo", -11.13, -9.91, 7.39], ["Mo", -0.03, -7.43, 6.16], ["Mo", -0.02, -17.34, -1.23], ["Mo", -12.38, -6.19, 4.91], ["Mo", -12.35, -8.58, 4.95], ["Mo", -12.37, -12.37, 7.34], ["Mo", -13.59, -4.94, -2.46], ["Mo", -11.11, -4.94, -2.48], ["Mo", -0.02, -12.38, 6.13], ["Mo", -0.03, -2.47, -1.22], ["Mo", -12.36, -13.59, 4.92], ["Mo", -13.59, -4.95, 2.45], ["Mo", -11.13, -4.95, 2.44], ["Mo", -14.81, -2.47, 1.22], ["Mo", -14.82, -12.39, -6.15], ["Mo", -12.34, -1.26, -0.01], ["Mo", -12.39, -3.73, 0.01], ["Mo", -13.59, -14.86, -2.49], ["Mo", -11.13, -14.86, -2.45], ["Mo", -14.82, -12.39, -3.7], ["Mo", -14.82, -12.39, -1.21], ["Mo", -12.32, -13.7, -4.94], ["Mo", -13.6, -9.9, -7.37], ["Mo", -11.12, -9.91, -7.41], ["Mo", -14.81, -17.37, 1.23], ["Mo", -14.82, -7.46, -6.17], ["Mo", -12.33, -16.11, 0.0], ["Mo", -12.35, -18.6, -0.01]]}, "run_times": ["relaxations with the learned potential PET-MAD, and not DFT, 4 runs (192 atoms): 26 to 46 s each on 4 vCPUs (AMD EPYC, Intel Xeon).", "PBEsol relaxation, in VASP, 4 runs (192 atoms): 812 to 1,882 s each on 32 vCPUs (AMD EPYC, Intel Xeon).", "r²SCAN single point with optical matrix elements, in VASP, 6 runs (192 atoms): 1,149 to 3,568 s each on 32 vCPUs (AMD EPYC, Intel Xeon).", "PBEsol single point with optical matrix elements, in VASP, 6 runs (192 atoms): 1,198 to 2,176 s each on 32 vCPUs (AMD EPYC, Intel Xeon).", "LDA single point with optical matrix elements, in VASP, 6 runs (192 atoms): 914 to 1,875 s each on 32 vCPUs (AMD EPYC, Intel Xeon)."]}